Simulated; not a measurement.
{"formula": "P3N5", "space_group": "C2/c", "property": "infrared spectrum", "method": {"name": "r²SCAN, from the harmonic vibrations at Γ and the Born charges", "program": "dft", "known_error": "In our tests of r²SCAN on 200 measured infrared and Raman lines of 41 crystals, half of the frequencies were within 1.6% and nine in ten within 7%, soft ones worst, but no intensity was compared with a measurement."}, "notes": ["By symmetry, the optical modes are 10Ag + 11Bg, seen in Raman spectra alone; and 12Au + 12Bu, seen in infrared spectra alone.", "The lines are at their harmonic, transverse frequencies. Stability away from Γ wasn't calculated. Intensities are areas, averaged over directions and for a mole of the formula as it's written. A relative one has the largest as 100, and is null where symmetry forbids the line. Brackets give the direction of the field that is absorbed. Only the main shares of the kinetic energy are given. A line with no motion named may still stretch bonds.", "The remaining notes are on the crystal's structure and ground state.", "A measured crystal that otherwise matches it is reported with a distortion to a lower symmetry, which the calculated one lacks.", "The gap in r²SCAN is typically 20 to 30% too narrow, by our tests."], "caution": "Some of these results are doubtful; see the notes after them.", "values": {"infrared_active_lines": 24, "strongest_line_cm-1": 1406, "its_intensity_km_per_mol": 1896, "total_intensity_km_per_mol": 14210, "highest_polar_longitudinal_frequency_cm-1": 1537, "lines": [{"frequency_cm-1": 58, "symmetry": "Bu (⊥ b)", "relative_intensity": 0, "raman_active": false, "kinetic_energy": "N 95%"}, {"frequency_cm-1": 167, "symmetry": "Bg", "relative_intensity": null, "raman_active": true, "kinetic_energy": "N 74%, P 26%"}, {"frequency_cm-1": 168, "symmetry": "Au (∥ b)", "relative_intensity": 1, "raman_active": false, "kinetic_energy": "N 80%, P 20%"}, {"frequency_cm-1": 189, "symmetry": "Ag", "relative_intensity": null, "raman_active": true, "kinetic_energy": "N 74%, P 26%"}, {"frequency_cm-1": 207, "symmetry": "Bu (⊥ b)", "relative_intensity": 0, "raman_active": false, "kinetic_energy": "N 53%, P 47%"}, {"frequency_cm-1": 222, "symmetry": "Au (∥ b)", "relative_intensity": 0, "raman_active": false, "kinetic_energy": "N 78%, P 22%"}, {"frequency_cm-1": 243, "symmetry": "Au (∥ b)", "relative_intensity": 0, "raman_active": false, "kinetic_energy": "N 71%, P 29%"}, {"frequency_cm-1": 277, "symmetry": "Bu (⊥ b)", "relative_intensity": 0, "raman_active": false, "kinetic_energy": "N 95%"}, {"frequency_cm-1": 289, "symmetry": "Bg", "relative_intensity": null, "raman_active": true, "kinetic_energy": "N 76%, P 24%"}, {"frequency_cm-1": 323, "symmetry": "Au (∥ b)", "relative_intensity": 0, "raman_active": false, "kinetic_energy": "N 61%, P 39%"}, {"frequency_cm-1": 356, "symmetry": "Ag", "relative_intensity": null, "raman_active": true, "kinetic_energy": "P 71%, N 29%"}, {"frequency_cm-1": 358, "symmetry": "Bg", "relative_intensity": null, "raman_active": true, "kinetic_energy": "N 72%, P 28%"}, {"frequency_cm-1": 394, "symmetry": "Bu (⊥ b)", "relative_intensity": 21, "raman_active": false, "kinetic_energy": "N 73%, P 27%"}, {"frequency_cm-1": 419, "symmetry": "Ag", "relative_intensity": null, "raman_active": true, "kinetic_energy": "N 88%"}, {"frequency_cm-1": 422, "symmetry": "Bg", "relative_intensity": null, "raman_active": true, "kinetic_energy": "N 51%, P 49%"}, {"frequency_cm-1": 443, "symmetry": "Bg", "relative_intensity": null, "raman_active": true, "kinetic_energy": "P 88%"}, {"frequency_cm-1": 446, "symmetry": "Ag", "relative_intensity": null, "raman_active": true, "kinetic_energy": "P 66%, N 34%"}, {"frequency_cm-1": 449, "symmetry": "Bu (⊥ b)", "relative_intensity": 19, "raman_active": false, "kinetic_energy": "N 78%, P 22%"}, {"frequency_cm-1": 465, "symmetry": "Au (∥ b)", "relative_intensity": 18, "raman_active": false, "kinetic_energy": "N 79%, P 21%"}, {"frequency_cm-1": 483, "symmetry": "Au (∥ b)", "relative_intensity": 19, "raman_active": false, "kinetic_energy": "N 83%, P 17%"}, {"frequency_cm-1": 494, "symmetry": "Bu (⊥ b)", "relative_intensity": 23, "raman_active": false, "kinetic_energy": "N 64%, P 36%"}, {"frequency_cm-1": 505, "symmetry": "Ag", "relative_intensity": null, "raman_active": true, "kinetic_energy": "N 77%, P 23%"}, {"frequency_cm-1": 582, "symmetry": "Bg", "relative_intensity": null, "raman_active": true, "kinetic_energy": "P 67%, N 33%"}, {"frequency_cm-1": 617, "symmetry": "Au (∥ b)", "relative_intensity": 16, "raman_active": false, "kinetic_energy": "P 53%, N 47%"}, {"frequency_cm-1": 673, "symmetry": "Bu (⊥ b)", "relative_intensity": 3, "raman_active": false, "kinetic_energy": "P 97%"}, {"frequency_cm-1": 686, "symmetry": "Au (∥ b)", "relative_intensity": 3, "raman_active": false, "kinetic_energy": "P 67%, N 33%"}, {"frequency_cm-1": 776, "symmetry": "Ag", "relative_intensity": null, "raman_active": true, "kinetic_energy": "P 58%, N 42%", "motion": "stretches P–N"}, {"frequency_cm-1": 796, "symmetry": "Ag", "relative_intensity": null, "raman_active": true, "kinetic_energy": "P 56%, N 44%"}, {"frequency_cm-1": 801, "symmetry": "Bg", "relative_intensity": null, "raman_active": true, "kinetic_energy": "N 61%, P 39%", "motion": "stretches P–N"}, {"frequency_cm-1": 829, "symmetry": "Bg", "relative_intensity": null, "raman_active": true, "kinetic_energy": "P 82%, N 18%"}, {"frequency_cm-1": 837, "symmetry": "Bu (⊥ b)", "relative_intensity": 52, "raman_active": false, "kinetic_energy": "P 65%, N 35%", "motion": "stretches P–N"}, {"frequency_cm-1": 842, "symmetry": "Ag", "relative_intensity": null, "raman_active": true, "kinetic_energy": "P 71%, N 29%"}, {"frequency_cm-1": 844, "symmetry": "Bu (⊥ b)", "relative_intensity": 95, "raman_active": false, "kinetic_energy": "N 65%, P 35%", "motion": "stretches P–N"}, {"frequency_cm-1": 877, "symmetry": "Au (∥ b)", "relative_intensity": 2, "raman_active": false, "kinetic_energy": "N 70%, P 30%", "motion": "stretches P–N"}, {"frequency_cm-1": 915, "symmetry": "Bg", "relative_intensity": null, "raman_active": true, "kinetic_energy": "P 69%, N 31%"}, {"frequency_cm-1": 940, "symmetry": "Bu (⊥ b)", "relative_intensity": 91, "raman_active": false, "kinetic_energy": "N 83%, P 17%", "motion": "stretches P–N"}, {"frequency_cm-1": 1029, "symmetry": "Au (∥ b)", "relative_intensity": 82, "raman_active": false, "kinetic_energy": "N 82%, P 18%", "motion": "stretches P–N"}, {"frequency_cm-1": 1156, "symmetry": "Ag", "relative_intensity": null, "raman_active": true, "kinetic_energy": "N 94%", "motion": "stretches P–N"}, {"frequency_cm-1": 1170, "symmetry": "Bg", "relative_intensity": null, "raman_active": true, "kinetic_energy": "N 92%", "motion": "stretches P–N"}, {"frequency_cm-1": 1310, "symmetry": "Bu (⊥ b)", "relative_intensity": 98, "raman_active": false, "kinetic_energy": "N 81%, P 19%", "motion": "stretches P–N"}, {"frequency_cm-1": 1340, "symmetry": "Ag", "relative_intensity": null, "raman_active": true, "kinetic_energy": "N 89%", "motion": "stretches P–N"}, {"frequency_cm-1": 1351, "symmetry": "Au (∥ b)", "relative_intensity": 20, "raman_active": false, "kinetic_energy": "N 90%", "motion": "stretches P–N"}, {"frequency_cm-1": 1400, "symmetry": "Bu (⊥ b)", "relative_intensity": 85, "raman_active": false, "kinetic_energy": "N 88%", "motion": "stretches P–N"}, {"frequency_cm-1": 1401, "symmetry": "Bg", "relative_intensity": null, "raman_active": true, "kinetic_energy": "N 80%, P 20%", "motion": "stretches P–N"}, {"frequency_cm-1": 1406, "symmetry": "Au (∥ b)", "relative_intensity": 100, "raman_active": false, "kinetic_energy": "N 84%, P 16%", "motion": "stretches P–N"}]}, "structure": {"cell": {"a": 8.132, "b": 5.862, "c": 9.183, "beta": 115.73}, "sites": [["P", "4e", 0, 0.4825, 0.25], ["P", "8f", 0.134, 0.2041, 0.0551], ["N", "4a", 0, 0, 0], ["N", "8f", 0.1315, 0.3612, 0.1914], ["N", "8f", 0.1448, 0.3554, 0.9001]], "relaxed_in": "r²SCAN", "starting_structure": "a measured one from the Crystallography Open Database"}, "ground_state": {"method": "r²SCAN", "program": "dft", "energy_above_hull_meV_per_atom": 0, "magnetic_order": "none"}, "notes_on_the_results": {"notes": ["The second strongest line, at 1310 cm⁻¹, is 98% as strong as the strongest, so a small error could make them change places.", "The Born charges, as means over directions and each element's atoms, are 4.26 for P and −2.56 for N.", "The remaining notes are on the crystal's structure and ground state.", "The crystal's relaxation began in space group Cc with 16 atoms in the primitive cell, and ended within 0.03 Å of the higher symmetry of space group C2/c."]}, "run_times": {"this_property": ["r²SCAN DFPT Γ-point phonons, permittivity and Born charges with their ground state (16 atoms, 50 k-points, 50-point k-mesh for the density and further k-points of its own for the field's response): 37 s on 16 vCPUs (AMD EPYC)."]}}